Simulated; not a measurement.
{"formula": "GeSe2", "space_group": "I-42d", "property": "a dopant's or impurity's charge states, levels and formation energy", "of": {"defect": "In on Ge's site"}, "series": ["Guests on Ge's site in GeSe2 (I-42d)", "In on Ge's site in different crystals"], "results": {"r²SCAN+rVV10": {"method": {"name": "r²SCAN+rVV10 supercell at one k-point, searched from several starting structures in PBEsol, corrected for its size, and set against HSE06's band edges, with the energies of the states that are stable or nearly so from a larger supercell of 96 atoms", "program": "VASP 6.6.1 for the supercells and the alignment of the band edges, and our DFT code for the host's permittivities, gap in HSE06 and competing phases, with our own scripts for the search, the relaxations and the size correction", "known_error": "As it's run here, 23 levels of single acceptors were 0.20 eV from measured ones on average, or 48% of their mean depth, and mostly too deep. It gave no value for 1 more, which may be the harder ones. The tests of the method as it's run here weren't blind: the calculation, and our rules for which values count, were refined after results on those cases had been seen, though nothing was fitted to them. With earlier builds and no larger supercell, a blind test missed our pass mark on 15 acceptors, whose depths were 0.20 eV from measured ones on average (75% of the mean depth), and mostly too large. Localised holes have come out as much as 0.8 eV too deep, which for Zn in Ga₂O₃ was 108% of the measured depth. Formation energies were checked only for 8 interstitial 3d metals in Si, and were 0.43 eV (16%) from measured ones on average, and mostly too low.", "formation_energies": "They are VASP's, all lowered by 0.02 eV, which is our DFT code's difference from it on single points at a charge of −1, each with its own elements. That is because VASP's PAW files here are lighter."}, "values": {"host_band_gap_in_HSE06_eV": 2.38, "stable_charges": [0, -1], "further_charges_may_be_stable": true, "transition_levels": [{"charges": "0/-1", "rests_on": "the carrier's orbital in the distorted cell without it, which avoids self-interaction", "above_valence_band_eV": 0.43, "below_conduction_band_eV": 1.94}], "formation_energy_with_fermi_level_at_valence_band_top_eV": {"0": 1.0, "-1": 1.44}, "formation_energy_with_fermi_level_in_mid_gap_eV": 0.25, "growth_for_these_energies": {"favours_the_defect": "most", "chemical_potentials_from_elements_at_0_K_eV": {"In": -1.68, "Ge": -0.9}, "in_equilibrium_with": ["elemental Se", "solid InGeSe₃ from OQMD"]}, "unpaired_electrons": {"0": 1, "-1": 0}}, "bader_charges": {"method": "Bader's partition of r²SCAN+rVV10's density in our DFT code, on VASP's structures and spins, in units of e. They are usually much smaller than formal charges.", "by_the_cell's_charge": {"−1": {"guest": 1.11, "atom_that_it_replaces": 1.01, "nearest_neighbours": [{"element": "Se", "count": 4, "mean_charge": -0.63, "in_the_perfect_crystal": -0.5}]}}}, "second_code": {"method": "Our DFT code repeated the stable states in r²SCAN+rVV10 as single points on VASP's structures and spins, with its own PAW files and its own energies of the elements. It then searched each for a lower electronic state, with the spin free and the atoms held. The structures, the band edges, any change in a larger supercell and any hydrogen-like estimate are taken from the first calculation, so those aren't checked. For a localised carrier only the closed shell at its structure was repeated, since its energy is taken from that.", "levels_above_valence_band": {"(0/−1)": {"VASP_eV": 0.43, "dft_eV": 0.42, "difference_as_percent_of_the_gap": -0.4}}, "formation_energy_from_the_elements_in_mid_gap": {"VASP_eV": -0.51, "dft_eV": -0.53, "difference_as_percent": -3.3}, "search_by_charge": {"−1": "It found no state more than 0.05 eV lower."}}}, "HSE06": {"method": {"name": "HSE06 supercell at one k-point, with the atoms relaxed from where r²SCAN+rVV10 left them after a search in PBEsol, and corrected for its size, with r²SCAN+rVV10's changes of energy in a larger supercell of 96 atoms", "program": "Our DFT code, after the semilocal runs in VASP 6.6.1, with our own scripts for the search, the relaxations and the size correction", "known_error": "As it's run here, 22 levels of single acceptors were 0.12 eV from measured ones on average, or 29% of their mean depth. It gave no value for 2 more, which may be the harder ones. The tests of the method as it's run here weren't blind: the calculation, and our rules for which values count, were refined after results on those cases had been seen, though nothing was fitted to them. It usually binds a localised hole less deeply than the study in r²SCAN does."}, "values": {"host_band_gap_eV": 2.45, "stable_charges": [1, 0, -1], "further_charges_may_be_stable": true, "transition_levels": [{"charges": "+1/0", "above_valence_band_eV": 0.21, "below_conduction_band_eV": 2.23}, {"charges": "0/-1", "above_valence_band_eV": 0.29, "below_conduction_band_eV": 2.15}], "capture_of_a_carrier": {"charge_before": 0, "captures": "electron", "zero_phonon_line_eV": 2.15, "relaxation_energy_eV": 0.27, "mean_phonon_energy_meV": 22, "huang_rhys_factor": 12.1, "classical_barrier_to_nonradiative_capture_eV": 3.33, "emission_peak_if_radiative_eV": 1.89, "emission_width_at_300_K_eV": 0.29}}}, "DD-RSH-CAM": {"method": {"name": "DD-RSH-CAM supercell at one k-point, with the atoms relaxed from where r²SCAN+rVV10 left them after a search in PBEsol, and corrected for its size, with r²SCAN+rVV10's changes of energy in a larger supercell of 96 atoms", "program": "Our DFT code, after the semilocal runs in VASP 6.6.1, with our own scripts for the search, the relaxations and the size correction", "known_error": "As it's run here, 20 levels of single acceptors were 0.53 eV from measured ones on average, or 122% of their mean depth, and mostly too deep. We count that as a miss. It gave no value for 4 more, which may be the harder ones. The tests of the method as it's run here weren't blind: the calculation, and our rules for which values count, were refined after results on those cases had been seen, though nothing was fitted to them. Localised holes have come out over 1 eV too deep, which for Li in MgO is over 150% of the measured depth."}, "values": {"host_band_gap_eV": 2.85, "stable_charges": [1, 0, -1], "further_charges_may_be_stable": true, "transition_levels": [{"charges": "+1/0", "above_valence_band_eV": 0.39, "below_conduction_band_eV": 2.46}, {"charges": "0/-1", "above_valence_band_eV": 0.47, "below_conduction_band_eV": 2.38}], "capture_of_a_carrier": {"charge_before": 0, "captures": "electron", "zero_phonon_line_eV": 2.38, "relaxation_energy_eV": 0.31, "mean_phonon_energy_meV": 22, "huang_rhys_factor": 13.7, "classical_barrier_to_nonradiative_capture_eV": 3.51, "emission_peak_if_radiative_eV": 2.08, "emission_width_at_300_K_eV": 0.31}}}}, "agreement": "The functionals r²SCAN+rVV10, HSE06 and DD-RSH-CAM agree that this defect can turn negative (an acceptor level), but not on whether it can also turn positive (a donor level): in r²SCAN+rVV10 it is stable at a charge of 0 and −1; in HSE06 and DD-RSH-CAM at +1, 0 and −1. A level counts here however deep it is, and needn't dope the crystal. In r²SCAN+rVV10 a state at a disputed charge isn't counted, so that difference may not be real. Further charges may be stable in each. Of the levels that can be compared, (0/−1) differs most: r²SCAN+rVV10, HSE06 and DD-RSH-CAM put it 18%, 12% and 16% of the way up their gaps, and differ by 6% of the gap. These results aren't independent: the hybrids start from r²SCAN+rVV10's structures and spins, or from each other's, and try no other charge, and r²SCAN+rVV10 takes HSE06's band edges.", "formation_energy_from_the_elements_in_mid_gap": {"about": "The guest comes from its element at 0 K, and any atom that it replaces returns to its own, so no compound limits their chemical potentials. The Fermi level is in the middle of HSE06's gap, and each method has its own lowest charge there. The elements have r²SCAN's structures and magnetic orders in each method, but for weak moments and moves worth under 0.05 eV, and any change that r²SCAN found in a larger supercell is added in each. Unless it's noted otherwise, the r²SCAN and rev-vdW-DF2 values are VASP's, shifted by our DFT code's difference from it on single points in r²SCAN. The HSE06 value comes from the same code and supercells as its levels, with no dispersion forces. The rev-vdW-DF2 value comes from single points in VASP on r²SCAN's structures and spins, at each charge within 0.5 eV of the lowest in r²SCAN. HSE06's and rev-vdW-DF2's formation energies haven't been checked against measurements.", "r²SCAN+rVV10": {"program": "VASP, shifted towards our DFT code", "charge": -1, "energy_eV": -0.53}, "HSE06": {"program": "our DFT code", "charge": -1, "energy_eV": -0.34, "by_charge_with_fermi_level_at_valence_band_top_eV": {"+1": 0.38, "0": 0.59, "−1": 0.88}}, "rev-vdW-DF2": {"program": "VASP, shifted towards our DFT code", "charge": -1, "energy_eV": -0.21}, "agreement": {"on_the_sign": "they agree", "spread_eV": 0.32, "spread_as_percent_of_the_mean_size": 89}}, "explaining_quantities": {"about": "These are for the first supercell, and the charges that came out stable, except those whose energy is only an estimate. Each functional relaxes from the last one's structure, and stops once it's predicted to gain under 8 meV more (16 in r²SCAN, after its first step), so distances may be a few hundredths of an Å off its own minimum, or still the last one's. One k-point can split bonds that should be equal, by as much as 6% for a soft centre in a narrow gap, and so a splitting of that size doesn't show a real distortion. A guest's move off its site may be false too. Orbitals are Kohn–Sham ones at the supercell's one k-point, which misses the band edges, and count from that functional's own valence-band top with no correction for the cell's charge, so they aren't transition levels. The nearest atoms needn't all be bonded.", "host_band_edges_on_r²SCAN+rVV10's_structure_with_the_mean_potentials_aligned": {"r²SCAN+rVV10": {"valence_band_top_eV": 0.0, "conduction_band_bottom_eV": 1.8}, "HSE06": {"valence_band_top_eV": -0.28, "conduction_band_bottom_eV": 2.09}}, "host_static_permittivity_in_r²SCAN_principal_values": [9.4, 9.4, 10.5], "r²SCAN+rVV10": {"moments_and_shares": "within VASP's atomic spheres", "nearest_atoms_of_the_replaced_atom_Å": {"Se": [2.37, 2.37, 2.37, 2.37]}, "by_charge": {"0": {"nearest_atoms_Å": {"Se": [2.56, 2.56, 2.59, 2.65]}, "guest_off_its_site_Å": 0.06, "largest_move_of_a_host_atom_Å": 0.38, "percent_of_the_trapped_carrier_on_the_guest": 1}, "-1": {"no_atom_moved_in_this_functional": true, "nearest_atoms_Å": {"Se": [2.58, 2.58, 2.58, 2.58]}, "guest_off_its_site_Å": 0.02, "largest_move_of_a_host_atom_Å": 0.24, "the_cell's_moment_μB": 0, "highest_filled_orbital": {"eV": 0.02, "percent_on_the_guest": 1}, "lowest_empty_orbital": {"eV": 2.13, "percent_on_the_guest": 0}}}}, "HSE06": {"moments_and_shares": "Hirshfeld's and Voronoi's, in our DFT code", "nearest_atoms_of_the_replaced_atom_Å": {"Se": [2.36, 2.36, 2.36, 2.36]}, "by_charge": {"+1": {"nearest_atoms_Å": {"Se": [2.51, 2.52, 2.58, 3.03]}, "guest_off_its_site_Å": 0.19, "largest_move_of_a_host_atom_Å": 0.92, "the_cell's_moment_μB": 0, "highest_filled_orbital": {"eV": -0.11, "percent_on_the_guest": 1}, "lowest_empty_orbital": {"eV": 1.63, "percent_on_the_guest": 7}}, "0": {"nearest_atoms_Å": {"Se": [2.55, 2.55, 2.58, 2.65]}, "guest_off_its_site_Å": 0.07, "largest_move_of_a_host_atom_Å": 0.39, "the_cell's_moment_μB": 1, "moment_on_the_guest_μB": 0.01, "highest_filled_orbital": {"eV": -0.06, "percent_on_the_guest": 1}, "lowest_empty_orbital": {"eV": 0.47, "percent_on_the_guest": 2}}, "-1": {"nearest_atoms_Å": {"Se": [2.57, 2.57, 2.57, 2.57]}, "guest_off_its_site_Å": 0.02, "largest_move_of_a_host_atom_Å": 0.23, "the_cell's_moment_μB": 0, "highest_filled_orbital": {"eV": 0.01, "percent_on_the_guest": 1}, "lowest_empty_orbital": {"eV": 2.81, "percent_on_the_guest": 0}}}}, "DD-RSH-CAM": {"moments_and_shares": "Hirshfeld's and Voronoi's, in our DFT code", "nearest_atoms_of_the_replaced_atom_Å": {"Se": [2.36, 2.36, 2.36, 2.36]}, "by_charge": {"+1": {"nearest_atoms_Å": {"Se": [2.52, 2.52, 2.58, 3.04]}, "guest_off_its_site_Å": 0.19, "largest_move_of_a_host_atom_Å": 0.93, "the_cell's_moment_μB": 0, "highest_filled_orbital": {"eV": -0.1, "percent_on_the_guest": 1}, "lowest_empty_orbital": {"eV": 2.02, "percent_on_the_guest": 8}}, "0": {"nearest_atoms_Å": {"Se": [2.55, 2.55, 2.59, 2.67]}, "guest_off_its_site_Å": 0.07, "largest_move_of_a_host_atom_Å": 0.4, "the_cell's_moment_μB": 1, "moment_on_the_guest_μB": 0.01, "highest_filled_orbital": {"eV": -0.06, "percent_on_the_guest": 1}, "lowest_empty_orbital": {"eV": 0.84, "percent_on_the_guest": 2}}, "-1": {"nearest_atoms_Å": {"Se": [2.57, 2.57, 2.57, 2.57]}, "guest_off_its_site_Å": 0.02, "largest_move_of_a_host_atom_Å": 0.23, "the_cell's_moment_μB": 0, "highest_filled_orbital": {"eV": 0.01, "percent_on_the_guest": 1}, "lowest_empty_orbital": {"eV": 3.23, "percent_on_the_guest": 0}}}}}, "structure": {"host": {"relaxed_in": "r²SCAN+rVV10", "relaxed_by": "our DFT code", "cell": {"a": 5.793, "c": 9.642}, "sites": [["Ge", "4a", 0, 0, 0], ["Se", "8d", 0.2477, 0.25, 0.125]], "starting_structure": "a calculated one from the Materials Project"}, "defect_in_r²SCAN+rVV10": {"supercell_vectors_Å": [[-11.586, 0.0, 0.0], [0.0, -11.586, 0.0], [-5.793, -5.793, 9.642]], "the_16_nearest_atoms_from_the_guest_by_charge_Å": {"0": [["Se", 1.6, 1.51, 1.3], ["Se", -1.56, 1.58, -1.28], ["Se", 1.58, -1.61, -1.27], ["Se", -1.56, -1.8, 1.16], ["Ge", -2.87, 0.09, -2.45], ["Ge", 0.13, 2.91, 2.41], ["Ge", 2.94, -0.13, -2.43], ["Ge", -0.01, -3.04, 2.46], ["Se", -1.35, 1.44, 3.56], ["Se", 1.45, -1.49, 3.52], ["Se", -1.41, -1.41, -3.6], ["Se", 1.5, 1.39, -3.6], ["Se", -1.36, 4.33, 1.2], ["Se", -4.3, -1.41, -1.27], ["Se", -4.31, 1.44, 1.18], ["Se", -1.29, -4.35, -1.28]], "-1": [["Se", -1.6, -1.58, 1.26], ["Se", 1.6, 1.58, 1.27], ["Se", 1.61, -1.61, -1.22], ["Se", -1.58, 1.6, -1.28], ["Ge", 0.11, 2.91, 2.43], ["Ge", -2.93, 0.09, -2.41], ["Ge", 2.94, -0.13, -2.4], ["Ge", -0.12, -2.94, 2.42], ["Se", 1.47, 1.37, -3.53], ["Se", 1.4, -1.49, 3.53], ["Se", -1.47, -1.43, -3.53], ["Se", -1.41, 1.45, 3.56], ["Se", -1.4, 4.31, 1.23], ["Se", -4.33, -1.41, -1.2], ["Se", 4.34, 1.38, -1.22], ["Se", 1.39, -4.35, 1.22]]}}}, "notes": {"on all the methods": ["Charges from +1 to −1 were calculated, in a supercell of 48 atoms whose images lie 11.6 Å apart. There, at one mean-value k-point, away from Γ, VASP relaxed 43 defect structures with PBEsol, and then, with r²SCAN+rVV10, the best at each charge that the defect held. A relaxation stops, often at its first step in the second functional, once it is predicted to gain under 4 meV more in the first or 8 meV in the second (16 after its first step), and that gain is counted. One that runs out of steps may have up to 50 meV left. The size correction (after Kumagai and Oba) uses a static permittivity of 9.4 to 10.5 by axis. Of the structures in PBEsol, 28 began from random distortions, at charges of +1, 0 and −1, and six of these came to no usable end. Where PBEsol left other forms near the best there, the lowest few were relaxed in r²SCAN+rVV10 too. That stage, with its finds carried to nearby charges, lowered the first supercell's own state by 0.15 eV at +1.", "Only the nearest neighbours are listed, so longer bonds may be left out.", "Every value leaves out spin–orbit coupling, which in r²SCAN+rVV10 narrows the host's gap by 0.06 eV (4%).", "The host was relaxed with its symmetry kept. On a coarser k-mesh that both codes took, VASP's gap with the supercell's PAW files differs from our DFT code's in HSE06 by +0.000 eV (+0.0%), and in DD-RSH-CAM by −0.019 eV (−0.7%).", "DD-RSH-CAM's share of exact exchange comes from the electronic permittivity in r²SCAN, and wasn't made self-consistent. Fitted to the screening in the random-phase approximation on r²SCAN's bands, its inverse range is 1.19 Å⁻¹.", "The search can still miss a lower structure. In 91 settled defects of a random sample, twelve further random starting structures at each charge that they held lowered the least energy at some Fermi level by over 0.1 eV in 11, in r²SCAN's first supercell. The median of those falls was 0.4 eV (17% of the gap), and the largest 1.9 eV. Counting unstable charges too, 27 of 424 states fell by over 0.1 eV. This record's values include no such further random structures.", "At a charge of +1, the stage with random starts replaced the search's earlier state, for a gain of under 0.5 eV. That earlier state didn't go on to any larger supercell or hybrid, where it could be the lower. ", "To scale any error here, 0.1 eV is 4.2% of this crystal's gap in HSE06. The tests and other runs of ours that the methods' notes cite mostly used earlier builds of the programs."], "on r²SCAN+rVV10": ["Aligned by the mean electrostatic potential, HSE06's valence-band top lies 0.28 eV below r²SCAN+rVV10's, and its conduction-band bottom 0.29 eV above r²SCAN+rVV10's, whose gap is 1.80 eV with the supercell's settings. Unless it is said below, a deep level stays put while those edges move, so its depth changes by that edge's shift.", "With r²SCAN+rVV10, VASP also relaxed the states that are stable or nearly so in a larger supercell, of 96 atoms whose images lie 15.1 Å apart, and corrected them likewise. That changed their energies by +0.03 eV at 0, +0.01 eV at 0 with the hole trapped and −0.01 eV at −1. The results include those changes, while the structures and the relaxation that follows a capture are the first cell's. Any other charge takes the change of the nearest one that was repeated without a trapped carrier. Counting from the valence-band top, the first cell alone gave (0/−1) at 0.45 eV.", "At the level (0/−1) the hole is localised on a pair of Se that were 3.73 Å apart, though it is at the point of spreading. Its energy is taken from the orbital that it empties, in the distorted cell with that orbital filled, since r²SCAN would spread it out, and moves with the valence-band top from r²SCAN to HSE06. It isn't known whether the defect can turn positive, since no starting structure put a second hole into the first one's distortion.", "At a charge of −1, it has 4 Se at 2.58 Å, where Ge had 4 Se at 2.37 Å. At a charge of 0 the defect has the localised hole. It is shared by two Se, which close from 3.73 to 3.47 Å and hold 38% and 18% of its orbital.", "The following capture's numbers are only for information, and aren't settled, since the carrier is loosely trapped, and in an earlier test in GaN such a one's emission came out 0.8 eV too low, or 23% of its gap. At a charge of 0 the defect can capture an electron from the conduction-band bottom, which frees 1.94 eV. The atoms then move, by 4.9 amu^½ Å in mass-weighted distance, and give 0.26 eV to phonons, so the emission peaks at 1.68 eV. Of that relaxation, 0.06 eV is the correction for the cell's size, mostly for the ions' polarisation beyond it. The motion and its forces are only those within the cell. By the forces that set off that motion, the phonons' mean energy is 22 meV, and so the Huang–Rhys factor is 12. That makes the band 0.18 eV wide at half its height in the cold, and 0.28 eV at 300 K. The two states' parabolas cross 2.7 eV up, which is the classical barrier to capture without light. Any error in HSE06's gap passes into these energies.", "These further numbers aren't settled. A state at a charge of +1 isn't counted, since this method can't put a further, loosely held hole on the same footing as the trapped first one. If it is counted, then by r²SCAN+rVV10's own states, at +1, 0 and −1, without the trapped one, (+1/−1) lies 0.20 eV above the valence-band top.", "With the Fermi level less than 0.94 eV below the conduction-band bottom its energy is below zero, so it would form until it had pushed the Fermi level back.", "In GaN, two holes that spread as far over their neighbours as this one still came out about 0.2 eV too deep, or 6% of its gap, in the larger supercell.", "The chemical potentials rest on energies at 0 K in r²SCAN+rVV10, by our DFT code, of the elements, the host and any competing phases, each relaxed within its symmetry and searched for lower magnetic states in small cells. Those phases were picked from lists of known and predicted crystals by earlier calculations and learned potentials' estimates, so one may have been missed. Unmeasured cells that seem to be only the host with a little of the guest weren't counted.", "The potentials depend on a compound of which our lists have no measured structure. If it isn't really so stable, the defect would usually cost less."], "on HSE06": ["Our DFT code then relaxed the perfect cell and four of the defect's structures in HSE06, on the same lattice but without dispersion forces. The perfect cell's atoms moved by up to 0.02 Å, which gained 0.05 eV, and the defect's structures were given the same moves beforehand. The valence-band top and the gap of 2.44 eV are HSE06's by our DFT code for the crystal's own cell, whose atoms were relaxed likewise, but on a k-mesh and with its symmetry kept. That widened the gap by 0.07 eV.", "At each structure's end our DFT code searched for a lower electronic state, with the net spin free. The atoms were held in that search, so it can miss a state that is lower only once they have moved. For the states that count it found none more than 0.03 eV lower.", "With r²SCAN+rVV10, VASP also relaxed the states that are stable or nearly so in a larger supercell, of 96 atoms whose images lie 15.1 Å apart, and corrected them likewise. That changed their energies by +0.01 eV at 0 and −0.01 eV at −1. HSE06 wasn't run in that cell, and its energies at those charges are given the same changes. Any other charge takes the change of the nearest one that was repeated without a trapped carrier. Where its own hole is spread and not trapped, that state takes the change of the one without it.", "As the Fermi level rises through the gap, the defect's charge goes from +1 to 0, then −1. (+1/0) lies 0.21 eV above the valence-band top and 2.23 eV below the conduction-band bottom. (0/−1) lies 0.29 eV above the valence-band top and 2.15 eV below the conduction-band bottom.", "Counting from the valence-band top, the study from r²SCAN+rVV10's energies, in HSE06's gap of 2.38 eV on r²SCAN's structure, has (0/−1) at 0.43 eV. That study's energy at a charge of 0 isn't plain r²SCAN's, whose self-interaction tends to spread a carrier. The trapped hole's energy is taken from its orbital, as calculated in the same structure without that carrier.", "At a charge of −1, it has 4 Se at 2.57 Å, where Ge had 4 Se at 2.36 Å. At a charge of 0, with one unpaired electron and 59% of the atoms' spin on two Se, it has 4 Se at 2.55 to 2.65 Å, where Ge had 4 Se at 2.36 Å. At a charge of +1, it has 4 Se at 2.51 to 3.03 Å, where Ge had 4 Se at 2.36 Å, and 2 Se atoms have moved 0.8 to 0.9 Å off their sites, and two Se have formed a bond of 2.42 Å.", "The defect's own relaxation in HSE06 gained 0.08 eV at +1, 0.01 eV at 0 and 0.01 eV at −1. With self-interaction taken out, the study in r²SCAN traps a hole 0.43 eV from the valence-band top, at a charge of 0. Methods can differ by half an eV or more on such a carrier, even on one structure.", "At a charge of 0 the defect can capture an electron from the conduction-band bottom, which frees 2.15 eV. The atoms then move, by 4.8 amu^½ Å in mass-weighted distance, and give 0.27 eV to phonons, so the emission peaks at 1.89 eV. Of that relaxation, 0.05 eV is the correction for the cell's size, mostly for the ions' polarisation beyond it. The motion and its forces are only those within the cell. By the forces that set off that motion, the phonons' mean energy is 22 meV, and so the Huang–Rhys factor is 12. That makes the band 0.18 eV wide at half its height in the cold, and 0.29 eV at 300 K. The two states' parabolas cross 3.3 eV up, which is the classical barrier to capture without light. Any error in HSE06's gap passes into these energies. Stiff modes rule the phonons' mean energy, so the Huang–Rhys factor is a lower bound. This hybrid's light, as it's calculated here, wasn't checked against measurement.", "No starting structure put a second hole into the first one's distortion, so a state with two may lie lower than any here, which would deepen its level or add one.", "The charge 0 is stable by only 0.04 eV, which is within this method's error, so it may not be stable at all. HSE06 often makes so wide a gap too narrow, by a few tenths of an eV or, in the widest, by over 2 eV, so levels may lie further from one edge or both than is given, and one just inside the true gap may be missed.", "The search can miss holes that are trapped on separate anions, and the hybrid was given a further start for them only where its notes say so, on one choice of atoms. So a state with several holes may lie lower than any here, by some tenths of an eV or more, which would move or add levels on the valence band's side.", "This In has no valence electron left to give once the defect's charge is −1, so at +1 the further holes are on the host's atoms."], "on DD-RSH-CAM": ["Our DFT code then relaxed the perfect cell and four of the defect's structures in DD-RSH-CAM, on the same lattice but without dispersion forces. The perfect cell's atoms moved by up to 0.02 Å, which gained 0.07 eV, and the defect's structures were given the same moves beforehand. The valence-band top and the gap of 2.85 eV are DD-RSH-CAM's by our DFT code for the crystal's own cell, whose atoms were relaxed likewise, but on a k-mesh and with its symmetry kept. That widened the gap by 0.09 eV. DD-RSH-CAM's share of exact exchange falls from 100% at short range to 14% at long range, which is the inverse of the crystal's electronic permittivity, and is half way between at 0.4 Å.", "At each structure's end our DFT code searched for a lower electronic state, with the net spin free. The atoms were held in that search, so it can miss a state that is lower only once they have moved. For the states that count it found none more than 0.03 eV lower.", "With r²SCAN+rVV10, VASP also relaxed the states that are stable or nearly so in a larger supercell, of 96 atoms whose images lie 15.1 Å apart, and corrected them likewise. That changed their energies by +0.01 eV at 0 and −0.01 eV at −1. DD-RSH-CAM wasn't run in that cell, and its energies at those charges are given the same changes. Any other charge takes the change of the nearest one that was repeated without a trapped carrier. Where its own hole is spread and not trapped, that state takes the change of the one without it.", "As the Fermi level rises through the gap, the defect's charge goes from +1 to 0, then −1. (+1/0) lies 0.39 eV above the valence-band top and 2.46 eV below the conduction-band bottom. (0/−1) lies 0.47 eV above the valence-band top and 2.38 eV below the conduction-band bottom.", "Counting from the valence-band top, the study from r²SCAN+rVV10's energies, in HSE06's gap of 2.4 eV, has (0/−1) at 0.43 eV. That puts (0/−1) 1.94 eV below HSE06's conduction-band bottom. That study's energy at a charge of 0 isn't plain r²SCAN's, whose self-interaction tends to spread a carrier. The trapped hole's energy is taken from its orbital, as calculated in the same structure without that carrier.", "At a charge of −1, it has 4 Se at 2.57 Å, where Ge had 4 Se at 2.36 Å. At a charge of 0, with one unpaired electron and 65% of the atoms' spin on two Se, it has 4 Se at 2.55 to 2.67 Å, where Ge had 4 Se at 2.36 Å. At a charge of +1, it has 4 Se at 2.52 to 3.04 Å, where Ge had 4 Se at 2.36 Å, and 2 Se atoms have moved 0.8 to 0.9 Å off their sites, and two Se have formed a bond of 2.40 Å.", "The defect's own relaxation in DD-RSH-CAM gained 0.08 eV at +1, 0.01 eV at 0 and 0.01 eV at −1. With self-interaction taken out, the study in r²SCAN traps a hole 0.43 eV from the valence-band top, at a charge of 0. Methods can differ by half an eV or more on such a carrier, even on one structure.", "At a charge of 0 the defect can capture an electron from the conduction-band bottom, which frees 2.38 eV. The atoms then move, by 5.0 amu^½ Å in mass-weighted distance, and give 0.31 eV to phonons, so the emission peaks at 2.08 eV. Of that relaxation, 0.06 eV is the correction for the cell's size, mostly for the ions' polarisation beyond it. The motion and its forces are only those within the cell. By the forces that set off that motion, the phonons' mean energy is 22 meV, and so the Huang–Rhys factor is 14. That makes the band 0.20 eV wide at half its height in the cold, and 0.31 eV at 300 K. The two states' parabolas cross 3.5 eV up, which is the classical barrier to capture without light. Any error in DD-RSH-CAM's gap passes into these energies. Stiff modes rule the phonons' mean energy, so the Huang–Rhys factor is a lower bound. This hybrid's light, as it's calculated here, wasn't checked against measurement.", "No starting structure put a second hole into the first one's distortion, so a state with two may lie lower than any here, which would deepen its level or add one.", "The charge 0 is stable by only 0.04 eV, which is within this method's error, so it may not be stable at all.", "The search can miss holes that are trapped on separate anions, and the hybrid was given a further start for them only where its notes say so, on one choice of atoms. So a state with several holes may lie lower than any here, by some tenths of an eV or more, which would move or add levels on the valence band's side.", "This In has no valence electron left to give once the defect's charge is −1, so at +1 the further holes are on the host's atoms."]}, "run_times": ["HSE06 single point, with a search for lower states, in our DFT code, 2 runs (48 atoms): 146 to 206 s each on 8 vCPUs (AMD EPYC, Intel Xeon).", "HSE06 relaxation, with a search for lower states, in our DFT code, 5 runs (48 atoms): 101 to 1,193 s each on 8 vCPUs (AMD EPYC, Intel Xeon).", "HSE06 band edges of the host in our DFT code (6 atoms): 10 s on 16 vCPUs (AMD EPYC).", "HSE06 relaxation of the host's own cell in our DFT code (6 atoms): 11 s on 8 vCPUs (AMD EPYC).", "HSE06 band edges of the host in our DFT code (6 atoms): 81 s on 8 vCPUs (Intel Xeon).", "DD-RSH-CAM single point, with a search for lower states, in our DFT code, 2 runs (48 atoms): 196 to 200 s each on 8 vCPUs (AMD EPYC, Intel Xeon).", "DD-RSH-CAM relaxation, with a search for lower states, in our DFT code, 5 runs (48 atoms): 168 to 1,153 s each on 8 vCPUs (AMD EPYC, Intel Xeon).", "DD-RSH-CAM band edges of the host in our DFT code (6 atoms): 13 s on 16 vCPUs (AMD EPYC).", "DD-RSH-CAM relaxation of the host's own cell in our DFT code (6 atoms): 17 s on 8 vCPUs (AMD EPYC).", "DD-RSH-CAM band edges of the host in our DFT code (6 atoms): 32 s on 8 vCPUs (Intel Xeon).", "HSE06 single point of a reference in our DFT code, 2 runs (1 to 2 atoms): 15 to 16 s each on 8 vCPUs (AMD EPYC).", "r²SCAN+rVV10 single point, with a search for lower states, in our DFT code, 3 runs (48 atoms): 47 to 68 s each on 8 vCPUs (AMD EPYC).", "r²SCAN+rVV10 single point of a reference in our DFT code, 2 runs (1 to 2 atoms): 3 s each on 8 vCPUs (AMD EPYC)."]}